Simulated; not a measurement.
{"formula": "ZrCl3", "space_group": "P6_3/mcm", "property": "relaxed structure and ground state", "method": {"name": "r²SCAN0", "program": "dft", "in_general": "The crystal is relaxed with density functional theory in a plane-wave PAW code, using r²SCAN0, a hybrid of r²SCAN with a quarter of exact exchange, with spin. DFT starts from a learned potential's guess (PET-MAD or PET-OMat) where that lies near the starting structure, and from the starting structure too where the guess goes far. A few collinear magnetic orders are tried wherever a moment survives, and the relaxation keeps the starting symmetry unless such an order lowers it. All this is at 0 K, for perfectly ordered crystals, without zero-point energy, spin–orbit coupling, a Hubbard U or long-range dispersion forces. Here r²SCAN relaxes each crystal first and searches its magnetic orders. r²SCAN0 then relaxes it again on a coarser k-mesh, and its energy is corrected to the usual mesh by the change that r²SCAN shows between the two. In HSE06, where we tested it, that leaves an error of about 2 meV per atom in an insulator, and up to 20 in a metal. Where both functionals give a crystal no moments and a gap of over 0.15 eV, and r²SCAN shows that the coarser mesh displaces its structure, that is corrected in the same way.", "caveats": ["This is the usual hexagonal ZrCl₃. We have no sound measured structure of a monoclinic one."]}, "values": {"volume_Å3_per_atom": 28.67, "density_g_per_cm3": 2.86, "formation_energy_eV_per_atom": -2.125, "band_gap_eV": 2.33, "least_direct_gap_eV": 2.4, "magnetic_order": "antiferromagnetic", "net_spin_moment_μB_per_formula_unit": 0.0, "largest_atomic_spin_moment_μB": 0.31}, "structure": {"cell": {"a": 6.596, "c": 6.085}, "sites": [["Zr", "2b", 0, 0, 0], ["Cl", "6g", 0.3091, 0, 0.25]], "relaxed_in": "r²SCAN0", "starting_structure": "a calculated one from the Materials Project", "before_relaxation": {"space_group": "P6_3/mcm", "cell": {"a": 6.536, "c": 6.049}, "sites": [["Zr", "2b", 0, 0, 0], ["Cl", "6g", 0.3141, 0, 0.25]]}}, "notes_on_the_results": {"notes": ["Relaxed ZrCl₃: space group P6_3/mcm, 8 atoms in the primitive cell, 28.67 Å³ per atom, 2.86 g/cm³", "Neighbours: Zr has 6 Cl at 2.54 Å and 2 Zr at 3.04 Å [ZrCl₆ octahedron]. Cl has 2 Zr at 2.54 Å (73° apart).", "The strongest bonds, judged by their lengths, form chains, and the shortest contact between those is Cl–Cl at 3.95 Å.", "Formation energy: −2.125 eV per atom, from ω-Zr (space group P6/mmm; r²SCAN0 puts this form 18 meV per atom lower than hcp Zr) and Cl₂ molecules.", "Magnetism: undecided, since r²SCAN0 can't rank its best parallel and opposed orders. The results here are for the one that is antiferromagnetic, with no net moment. Spins are opposed in all of the Zr–Zr pairs at 3.04 Å. The spins form alternating (001) layers, 3.0 Å apart. The moments within atomic spheres, whose radii are about 0.4 of each atom's shortest bond and so grow with it, are Zr ±0.31 μB. r²SCAN's lowest order has no gap, so the orders were also searched in r²SCAN with a U, and its best with opposed spins was then relaxed in r²SCAN0, as were parallel spins. In r²SCAN0 it lies 59 meV per Zr below them, give or take 80 on these k-meshes, which is too little to rank them. The order that can't be ranked against this one has a net moment. Only one of the two has a gap, so they may differ in the state of their orbitals and not just in the coupling of their spins. So that difference isn't given as the energy between orders.", "r²SCAN had relaxed the crystal to 28.43 Å³ per atom.", "Band gap (r²SCAN0): 2.33 eV, indirect, from L to M. The least direct gap is 2.40 eV, at a point near k = (0.25, 0.25, 0.5). On this structure r²SCAN's gap is 0.36 eV, and its least direct gap is 0.48 eV. Here k is in the reciprocal axes of the conventional cell."]}, "run_times": {"this_calculation": ["r²SCAN single point, 14 runs: from 3 s (8 atoms, 5×5×5 k-mesh, light settings) to 12 s (8 atoms, 8×8×8 k-mesh, spin-polarised) on 4 vCPUs (AMD EPYC), summing to 87 s.", "r²SCAN single point, 5 runs (spin-polarised): from 6 s (16 atoms, 90 k-points, light settings) to 10 s (16 atoms, 108 k-points, light settings) on 16 vCPUs (AMD EPYC), summing to 37 s.", "r²SCAN relaxation, 2 runs (8 atoms, spin-polarised): 6 s (6×6×6 k-mesh, 6 steps) and 10 s (8×8×8 k-mesh, 5 steps) on 16 vCPUs (AMD EPYC).", "r²SCAN+U single point, 16 runs: from 3 s (8 atoms, 5×5×5 k-mesh, light settings) to 14 s (16 atoms, 75 k-points, spin-polarised, light settings) on 4 vCPUs (AMD EPYC), summing to 1.8 min.", "r²SCAN+U single point, 4 runs (16 atoms, spin-polarised, light settings): from 6 s (90 k-points) to 23 s (108 k-points) on 16 vCPUs (AMD EPYC), summing to 48 s.", "r²SCAN+U search for the lowest filling of the orbitals, 2 runs (8 atoms, 3×3×3 k-mesh, spin-polarised, light settings): 5 to 28 s each on 4 vCPUs (AMD EPYC).", "r²SCAN0 single point (8 atoms, 4×4×4 k-mesh, spin-polarised): 51 s on 16 vCPUs (AMD EPYC).", "r²SCAN0 single point, 3 runs (8 atoms, 4×4×4 k-mesh, spin-polarised): 19 to 66 s each on 16 vCPUs (AMD EPYC), summing to 1.8 min.", "r²SCAN0 relaxation (8 atoms, 4×4×4 k-mesh, spin-polarised, 6 steps): 1.9 min on 16 vCPUs (AMD EPYC).", "r²SCAN0 relaxation (8 atoms, 4×4×4 k-mesh, spin-polarised, 5 steps): 2.1 min on 16 vCPUs (AMD EPYC).", "r²SCAN single point with band energies, 6 runs (8 atoms, 8×8×8 k-mesh, spin-polarised): from 7 s (bands at 6 k-points) to 15 s (bands at 81 k-points) on 16 vCPUs, summing to 55 s.", "r²SCAN0 single point with band energies (8 atoms, 4×4×4 k-mesh, bands at 1 k-point, spin-polarised): 50 s on 16 vCPUs (AMD EPYC).", "Together these used 2.9 vCPU-hours."]}}